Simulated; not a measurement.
{"formula": "HfP2O6F2", "space_group": "P-3m1", "property": "electronic permittivity and Born charges", "method": {"name": "HSE06 perturbation theory, with the ions held, on the structure from r²SCAN+rVV10", "program": "dft", "known_error": "In our tests of HSE06 on 19 crystals without moments, the electronic permittivity was typically 2% from the measured one, and at worst 35% too low."}, "notes": ["The indices and the reflectance, at normal incidence, hold well below the gap and above the vibrations, and the polarisability is by Clausius and Mossotti's relation. A single permittivity is a mean over directions, and the single index and the reflectance follow from the mean electronic permittivity. The principal indices are listed lowest first, and the birefringence is their spread.", "Tensors have x along a and y in the plane of a and b, and a Born tensor is that of the atom at its site's listed position, with a row for each direction of the field.", "The structure's stability wasn't tested in HSE06.", "The values leave out spin–orbit coupling.", "The remaining notes are on the crystal's structure and ground state.", "The gap in r²SCAN+rVV10 is typically 20 to 30% too narrow, by our tests."], "values": {"electronic_permittivity": 2.55, "refractive_index": 1.6, "principal_refractive_indices": [1.52, 1.633, 1.633], "birefringence": 0.113, "reflectance_below_the_gap": 0.053, "electronic_polarisability_Å3_per_formula_unit": 11.9, "electronic_permittivity_tensor": [[2.67, 0, 0], [0, 2.67, 0], [0, 0, 2.31]], "born_charges_e": [{"site": "Hf", "mean": 5.42, "tensor": [[5.93, 0, 0], [0, 5.93, 0], [0, 0, 4.41]]}, {"site": "P", "mean": 4.05, "tensor": [[4.39, 0, 0], [0, 4.39, 0], [0, 0, 3.36]]}, {"site": "O", "mean": -1.93, "tensor": [[-2.78, 0.96, -0.89], [0.96, -1.68, 0.51], [-0.69, 0.4, -1.34]]}, {"site": "F", "mean": -0.96, "tensor": [[-0.66, 0, 0], [0, -0.66, 0], [0, 0, -1.55]]}]}, "structure": {"cell": {"a": 5.431, "c": 5.721}, "sites": [["Hf", "1a", 0, 0, 0], ["P", "2d", "1/3", "2/3", 0.275], ["O", "6i", 0.1788, 0.8212, 0.2051], ["F", "2d", "1/3", "2/3", 0.5457]], "relaxed_in": "r²SCAN+rVV10", "starting_structure": "a calculated one, made by putting other elements into a structure from the Materials Project or the Crystallography Open Database and relaxing it with the learned potential PET-OMat"}, "ground_state": {"method": "r²SCAN+rVV10", "program": "dft", "energy_above_hull_meV_per_atom": 0, "magnetic_order": "none"}, "run_times": {"this_property": ["HSE06 single point (11 atoms, 18 k-points): 8 s on 16 vCPUs (AMD EPYC).", "HSE06 DFPT permittivity and Born charges with their ground state (11 atoms, 18 k-points, further k-points of its own for the field's response): 32 s on 16 vCPUs (AMD EPYC).", "Together these used 11 vCPU-minutes."]}}